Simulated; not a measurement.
{"formula": "Y2MgSnN", "space_group": "P4/mmm", "property": "plasma frequency and Fermi velocity", "method": {"name": "r²SCAN", "program": "The DFT code and BoltzTraP2 26.3.1", "known_error": "In our tests on 28 metals, its plasma frequencies missed the measured ones by 13% in the median and were mostly too high, most of all in the magnets Fe and FeSn, at 1.7 and 2.6 times the measured."}, "notes": ["BoltzTraP2 interpolated the bands from 484 irreducible k-points. The sums over the Fermi surface are at 300 K, without spin–orbit coupling. The plasma frequency is Drude's, unscreened. All electrons are taken to have one mean free path λ, which isn't calculated. Correlations that make electrons heavier are left out."], "values": {"plasma_frequency_eV": 3.73, "rms_fermi_velocity_1e5_m_per_s": 5.3, "resistivity_times_mean_free_path_1e-16_ohm_m2": 19.1, "lowest_plasma_frequency_eV": 3.66, "highest_plasma_frequency_eV": 3.87, "resistivity_times_mean_free_path_along_best_axis_1e-16_ohm_m2": 18.3, "resistivity_times_mean_free_path_along_worst_axis_1e-16_ohm_m2": 19.6}, "structure": {"cell": {"a": 4.815, "c": 4.387}, "sites": [["Y", "2e", 0, 0.5, 0.5], ["Mg", "1a", 0, 0, 0], ["Sn", "1c", 0.5, 0.5, 0], ["N", "1b", 0, 0, 0.5]], "relaxed_in": "r²SCAN", "starting_structure": "a calculated one from the Alexandria database"}, "ground_state": {"method": "r²SCAN", "program": "dft", "energy_above_hull_meV_per_atom": 126, "magnetic_order": "none"}, "notes_on_the_results": {"notes": ["The plasma frequency is 3.66 eV in the ab plane and 3.87 along c, with a root mean square of 3.73. On their own k-mesh, these sums have 0.39 states per eV and atom at the Fermi level.", "The resistivity times λ is 19.6 × 10⁻¹⁶ Ω m² in the ab plane and 18.3 along c, with a harmonic mean of 19.1."]}, "run_times": {"this_property": ["r²SCAN single point with band energies, 4 runs (5 atoms, 432 k-points): from 8 s (bands at 80 k-points) to 14 s (bands at 320 k-points) on 4 vCPUs (AMD EPYC), summing to 44 s.", "r²SCAN single point with band energies (5 atoms, 432 k-points, bands at 484 k-points): 7 s on 16 vCPUs (AMD EPYC).", "BoltzTraP2, band interpolation and Boltzmann transport, 3 runs (5 atoms, 3 bands): from 5 s (80 irreducible k-points) to 6 s (200 irreducible k-points) on 4 vCPUs (Intel Xeon), summing to 16 s.", "Together these used 5.9 vCPU-minutes."]}}